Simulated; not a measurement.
{"formula": "Ca5(BO3)3F", "space_group": "Cm", "property": "the gap and the moments in a hybrid functional", "method": {"name": "a hybrid functional, starting from the crystal as relaxed in r²SCAN", "program": "dft", "settings": {"hybrid": "r2SCANh"}, "run_in": "r²SCANh", "as_run": ["The DFT code calculated the crystal as relaxed in r²SCAN, with no atom moved, in r²SCANh, which has 10% exact exchange at every range, with the rest of exchange and correlation from r²SCAN."], "in_general": "Bands and any moments are made self-consistent in the hybrid from the ground state's magnetic order, with atoms held and without spin–orbit coupling. The less a crystal screens, the more exact exchange it needs. In our tests against 125 nonmagnetic solids' measured gaps, HSE06 was mostly nearer where PBE0 gave under 5 eV, which averaged 0.5 too wide. PBE0 was nearer above. Beyond 6.5 eV both fell short. The DFT code gives the levels and the moments, and our own scripts find the band edges among them."}, "notes": ["The DFT code calculated the crystal as relaxed in r²SCAN, with no atom moved, in r²SCANh, which has 10% exact exchange at every range, with the rest of exchange and correlation from r²SCAN."], "values": {"band_gap_by_r²SCANh_in_eV": 5.77}, "structure": {"cell": {"a": 8.122, "b": 16.041, "c": 3.534, "beta": 100.77}, "sites": [["Ca", "2a", 0, 0, 0], ["Ca", "4b", 0.112, 0.3824, 0.2933], ["Ca", "4b", 0.235, 0.1783, 0.6357], ["B", "2a", 0.3542, 0, 0.6758], ["B", "4b", 0.4194, 0.304, 0.0495], ["O", "2a", 0.1822, 0, 0.5869], ["O", "4b", 0.0569, 0.1453, 0.06], ["O", "4b", 0.2639, 0.3272, 0.8476], ["O", "4b", 0.4321, 0.2282, 0.2368], ["O", "4b", 0.4413, 0.0742, 0.7212], ["F", "2a", 0.7952, 0, 0.3928]], "relaxed_in": "r²SCAN", "starting_structure": "a measured one from the Crystallography Open Database"}, "notes_on_the_results": {"notes": ["Band gap (r²SCANh): 5.77 eV, direct, at Γ. r²SCAN's own gap is 4.91 eV, and direct."]}, "run_times": {"this_calculation": ["r²SCANh single point with band energies (18 atoms, 24 k-points, bands at 4 k-points): 48 s on 16 vCPUs (Intel Xeon)."]}}